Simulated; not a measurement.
{"material": "amorphous Sb₅Se₉₀Te₅", "family": "selector and phase-change alloys", "design": {"base": "Se", "second": "Te", "second_percent": 5, "third": "Sb", "third_percent": 5, "fourth": null, "fourth_percent": 0}, "nominal_atomic_percent": {"Sb": 5.0, "Se": 90.0, "Te": 5.0}, "method": "A learned potential (a NEP) cooled 6 melts of about 100 atoms (starting temperature 1200 K) at 0.7 K/ps, under 0.3 GPa, and another, PET-MAD, annealed them. r²SCAN+rVV10 then relaxed each glass's atoms and volume at 0 K. The melts were cooled under a load, which was chosen to bring six trial glasses near their measured densities. So fast a quench leaves more disorder than a real glass has, and the composition may really crystallise or unmix. VASP then calculated the cells in r²SCAN+rVV10 at one k-point, without spin. A cell counts as relaxed if no force is over 0.15 eV/Å. A learned potential proposes how the ions follow a strain or a field, and directions in which it slides are pinned. That can leave one cell's modulus a fifth too high. The moduli are Voigt's averages, an upper bound. Neighbours are counted within 0.4 Å of the sum of their covalent radii but not across four-membered rings, and their means are over the atoms. The mean bond length averages each kind of bond's median. The formation energy is from the elements' crystals and molecules, whose runs had their own cutoff and k-meshes, with no correction. The electrons' responses are plain r²SCAN's. The spectrum is of independent electrons on a finer mesh, with the empty bands raised by HSE06's shift. Tauc's line is fitted where α is 100,000 to 400,000 per cm. The index is at 1550 nm, from that spectrum alone. The index leaves out the defects' absorption, below the Tauc gap or under 0.25 eV in r²SCAN. A nearly gapless cell's index can be a fifth from the others'.", "check_against_measurements": {"summary": "Against measurements on chalcogenide films and glasses, this method's mean error, and its root-mean-square error in a change, were: density 3% low and 4% (32 cases, and 1 with no value); Young's modulus 14% low and 20% (32 cases); index 7% high and 11% (18 cases); dielectric constant κ 4% high and 24% (8 cases, and 2 with no value); Tauc gap 22% low and 29% (27 cases). Over amorphous materials of all sorts, they were 1% high and 2% for 50 bond lengths, and 1% high and 13% for 53 coordination numbers. Between like materials the Tauc gap did no better than predicting no change. There were too few cases to judge dielectric constant κ. No formation energy or thermal conductivity was compared.", "properties": {"density": {"bar": "met", "least_change_taken_as_resolved": "10%"}, "Young's modulus": {"bar": "missed, with an error in a change of 20%, against a bar of 13% and 44% for predicting no change", "least_change_taken_as_resolved": "22%"}, "refractive index": {"bar": "missed, with an error in a change of 11%, against a bar of 3.5% and 22% for predicting no change", "least_change_taken_as_resolved": "13%"}, "mean bond length": {"bar": "missed, with an error in a change of 2.7% among films, against a bar of 2% and 22% for predicting no change", "least_change_taken_as_resolved": "4%"}, "mean coordination number": {"bar": "missed, with an error in a change of 13% (15% among films), against a bar of 10% and 69% for predicting no change", "least_change_taken_as_resolved": "17%"}}, "failed": {"Tauc gap, between like materials": "an error in a change of 29%, against a bar of 9% and 24% for predicting no change"}}, "remarks": ["Tauc's line is fitted to the cells' mean r²SCAN spectrum of independent electrons, raised by that much, where α is 100,000 to 400,000 cm⁻¹."], "density_g_per_cm3": {"mean": 4.45, "standard_error": 0.017, "cells": 6}, "youngs_modulus_gpa": {"mean": 14.02, "standard_error": 0.351, "cells": 5}, "refractive_index": {"mean": 2.922, "standard_error": 0.046, "cells": 4}, "static_dielectric_constant": {"mean": 11.123, "standard_error": 1.646, "cells": 2}, "tauc_gap_ev": {"mean": 1.241, "standard_error": 0.061, "cells": 4}, "mean_coordination": {"mean": 2.08, "standard_error": 0.015, "cells": 6}, "mean_bond_length_angstrom": {"mean": 2.43, "standard_error": 0.008, "cells": 6}, "formation_energy_ev_per_atom": {"mean": 0.067, "standard_error": 0.002, "cells": 6}, "reuss_lower_bound_on_youngs_modulus_gpa": 12.887, "neighbours": {"Sb": {"Se": {"number": 3.1, "median_distance_angstrom": 2.624}}, "Se": {"Sb": {"number": 0.173, "median_distance_angstrom": 2.624}, "Se": {"number": 1.687, "median_distance_angstrom": 2.361}, "Te": {"number": 0.14, "median_distance_angstrom": 2.605}}, "Te": {"Se": {"number": 2.5, "median_distance_angstrom": 2.605}}}, "spectrum": {"note": "Near and below the gap it includes the defect states that so fast a quench leaves.", "photon_energy_ev": [0.2, 0.7, 1.2, 1.7, 2.2, 2.7, 3.2, 3.7, 4.2], "epsilon_2": [0.0, 1.29, 1.115, 1.984, 5.387, 7.848, 9.182, 9.37, 8.72]}, "notes_on_the_results": {"remarks": ["Cell 3 gave no response to a field. Its gap in r²SCAN is under 0.25 eV, which is too narrow for a finite field.", "Cell 4 gave no ions' response. The learned potential, which proposes the ions' moves, kept sliding into other minima.", "Cell 4 gave no elastic constants. The learned potential, which proposes the ions' moves, kept sliding into other minima.", "HSE06's highest filled and lowest empty levels at Γ, which may be a defect's, lie 1.61, 0.76, 0.22, 1.18 eV apart in the cells. It puts the six levels on each side of the gap 0.50 eV further apart, on average, than r²SCAN does.", "The cells' own indices are 2.795, 3.003, 2.905, 2.979, and those cells' mean density is 4.444 g/cm³."]}, "run_times": ["melt and quench on a learned NEP in LAMMPS, and an anneal on PET-MAD-S 1.6, 6 runs (97 to 102 atoms): 864 to 1,047 s each on 4 vCPUs (AMD EPYC).", "r²SCAN+rVV10 relaxation in VASP, 6 runs (97 to 102 atoms): 481 to 3,377 s each on 16 vCPUs (AMD EPYC, Intel Xeon).", "r²SCAN response to a field in VASP, 3 runs (97 to 102 atoms): 1,640 to 2,433 s each on 16 vCPUs (AMD EPYC, Intel Xeon).", "r²SCAN+rVV10 force constants in VASP, 2 runs (97 to 102 atoms): 324 to 562 s each on 16 vCPUs (AMD EPYC).", "r²SCAN+rVV10 elastic constants in VASP, 5 runs (97 to 102 atoms): 701 to 1,330 s each on 16 vCPUs (AMD EPYC, Intel Xeon).", "HSE06 levels in VASP, 4 runs (97 to 102 atoms): 132 to 1,273 s each on 16 vCPUs (AMD EPYC, Intel Xeon).", "r²SCAN optical spectrum in VASP, 4 runs (97 to 102 atoms): 319 to 632 s each on 16 vCPUs (AMD EPYC, Intel Xeon).", "r²SCAN response to a field in VASP, with no result: 83 s on 16 vCPUs (AMD EPYC).", "r²SCAN+rVV10 force constants in VASP, with no result: 538 s on 16 vCPUs (AMD EPYC).", "r²SCAN+rVV10 elastic constants in VASP, with no result: 323 s on 16 vCPUs (AMD EPYC)."]}